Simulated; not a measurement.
{"formula": "AgAsTeO6", "space_group": "P-31c", "property": "point defect", "of": {"defect": "Si on As's site"}, "method": {"name": "HSE06 supercell at one k-point, with the atoms held where r²SCAN left them after a search in PBEsol, and corrected for its size", "program": "VASP 6.6.1, with our DFT code for the band gap and the permittivities, and pydefect 0.10.1 for the correction", "known_error": "Only two deep acceptors' levels were checked, which were 0.06 and 0.13 eV deeper than measured; it binds localised holes less deeply than our study in r²SCAN, by up to 2 eV in the widest gaps."}, "notes": ["Charges from +1 to −1 were calculated, in a supercell of 72 atoms whose images lie 10.0 Å apart. There, at one mean-value k-point, away from Γ, VASP relaxed eight defect structures with PBEsol, and then, with r²SCAN, the best at each charge that the defect held. A relaxation stops, often at its first step in the second functional, once it is predicted to gain under 4 meV more in the first or 8 meV in the second, and that gain is counted. One that runs out of steps may have up to 50 meV left. The size correction (after Kumagai and Oba) uses a static permittivity of 6.1 to 10.9 by axis.", "Only the nearest neighbours are listed, so longer bonds may be left out.", "The remaining notes are on the crystal's structure and ground state.", "r²SCAN puts Cu's and Ag's filled d levels too high, so such a compound's gap is typically 0.8 to 1.5 eV too narrow, and can close."], "caution": "Some of these results are doubtful; see the notes after them.", "structure": {"cell": {"a": 5.023, "c": 10.606}, "sites": [["Ag", "2b", 0, 0, 0], ["As", "2c", "1/3", "2/3", 0.25], ["Te", "2d", "2/3", "1/3", 0.25], ["O", "12i", 0.0135, 0.3848, 0.1504]], "relaxed_in": "r²SCAN", "starting_structure": "a calculated one from the Alexandria database"}, "values": {"host_band_gap_eV": 2.11, "stable_charges": [0, -1], "further_charges_may_be_stable": true, "transition_levels": [{"charges": "0/-1", "above_valence_band_eV": null, "below_conduction_band_eV": null}]}, "ground_state": {"method": "r²SCAN", "program": "our DFT code", "energy_above_hull_meV_per_atom": 0, "magnetic_order": "none"}, "notes_on_the_results": {"notes": ["VASP then ran HSE06 on two of the defect's structures and on the perfect cell, with the atoms held. Those are the states that were stable in r²SCAN or might become so, and the hybrid hasn't tested any other charge. The valence-band top is the perfect cell's highest level, moved by r²SCAN's step from its k-point to the true top, and the gap of 2.1 eV is HSE06's by our DFT code. These values leave out spin–orbit coupling, which narrows the ground state's gap by 0.05 eV.", "As the Fermi level rises through the gap, the defect's charge goes from 0 to −1. (0/−1) isn't settled: at a charge of 0, the study in r²SCAN, with self-interaction taken out, traps its hole, and the hybrid binds it less than that study does, and by under 0.6 eV if at all, on a structure from that study. It isn't known whether the defect can turn positive.", "Counting from the valence-band top, the study from r²SCAN's energies, in the same gap, has (0/−1) at 0.65 eV. That study's energy at a charge of 0 isn't plain r²SCAN's, whose self-interaction tends to spread a carrier. The trapped hole's energy is taken from its orbital, as calculated in the same structure without that carrier.", "At a charge of −1, it has 6 O at 1.80 Å, where As had 6 O at 1.85 Å.", "With self-interaction taken out, the study in r²SCAN traps a hole 0.65 eV from the valence-band top, at a charge of 0. Methods can differ by half an eV or more on such a carrier, even on one structure.", "These further numbers aren't settled. A state at a charge of 0 isn't counted, since a carrier is bound less than in r²SCAN with its self-interaction taken out. If it is counted, then by HSE06's own states, at 0 and −1, (0/−1) lies 0.33 eV above the valence-band top. The energy of so spread a hole depends on the cell. At its one k-point, the perfect crystal's highest filled level lies 0.01 eV below the valence-band top, and the hole gains up to 0.14 eV by exchange with itself.", "No starting structure put a second hole into the first one's distortion, so a state with two may lie lower than any here, which would deepen its level or add one."]}, "run_times": {"this_property": ["Our DFT code, r²SCAN single point (18 atoms, 48 k-points): 11 s on 4 vCPUs (Intel Xeon).", "Our DFT code, HSE06 single point with band energies (18 atoms, 75 k-points, bands at 3 k-points): 97 s on 16 vCPUs (Intel Xeon).", "Our DFT code, r²SCAN single point with band energies (18 atoms, 108 k-points, bands at 4 k-points): 17 s on 4 vCPUs (Intel Xeon).", "Our DFT code, r²SCAN DFPT Γ-point phonons, permittivity and Born charges with their ground state (18 atoms, 108 k-points, further k-points of its own for the field's response): 1.8 min on 16 vCPUs (Intel Xeon).", "pydefect, finite-size charge corrections, 12 runs: 2 to 4 s each on 4 vCPUs (AMD EPYC), summing to 34 s.", "Its runs, timed or not, include those on the perfect crystal, and the semilocal search for the defect's structures."]}}